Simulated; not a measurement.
{"formula": "BiB2O4(OH)", "space_group": "P3_1", "property": "Pockels effect", "method": {"name": "r²SCAN perturbation theory for χ⁽²⁾, the Raman tensors, the Born charges and the vibrations at Γ, in a clamped cell at 0 K and at low optical frequency", "program": "The DFT code, with our own scripts for combining those by Veithen, Gonze and Ghosez's formula", "known_error": "In our tests on ten bulk crystals with gaps over 1.5 eV in r²SCAN, a main entry was typically 16% from the measured one and 0.6 to 1.3 times it, but three or four times off against films of AlN and GaN, and other entries were rougher."}, "notes": ["r is in Voigt's notation, with x along a and z along c. Symmetry gives the entries that aren't listed, and all change sign in the inverted crystal.", "Each largest value is over all polarisations of the light and directions of the field. The field's sense, which isn't given, is the one that makes r positive, and its parts' signs follow that.", "A field E changes the refractive index n by −n³rE/2.", "The groups that contain hydrogen are held in one orientation here. In a real crystal such groups often turn or are disordered, which can average their share of the effect away.", "Where a cation has a lone pair, as Pb, Bi and Sn can, r²SCAN can greatly overstate the polar distortion, as it did in PbTiO₃ and Sn₂P₂S₆.", "The tests that give the known error had no compound of Bi.", "The values leave out spin–orbit coupling.", "The remaining notes are on the crystal's structure and ground state.", "With spin–orbit coupling a gap in r²SCAN is usually too narrow, so it needn't be nearer the real one than the gap without."], "values": {"largest_r_pm_per_V": 7.16, "largest_n3r_pm_per_V": 55.8, "largest_n3r_over_the_permittivity_along_the_field_pm_per_V": 2.95, "of_the_largest_r": {"light_polarised": "along c", "field": "along c", "electrons_part_pm_per_V": 0.52, "ions_part_pm_per_V": 6.64, "clamped_permittivity_along_the_field": 18.9, "vibrations_that_give_most": [{"frequency_cm-1": 82, "part_pm_per_V": 2.47, "kinetic_energy": "64% on Bi and 31% on O"}, {"frequency_cm-1": 159, "part_pm_per_V": 1.66, "kinetic_energy": "54% on O and 43% on Bi"}, {"frequency_cm-1": 120, "part_pm_per_V": 1.09, "kinetic_energy": "71% on O and 21% on Bi"}]}, "r_pm_per_V": {"r33": -7.16, "r13": -5.25, "r22": 2.23, "r51": -1.4, "r11": -1.04, "r41": 0.87}, "electrons_parts_pm_per_V": {"r33": -0.52, "r13": -0.31, "r22": 0.74, "r51": -0.31, "r11": -0.33, "r41": 0.0}, "ions_parts_pm_per_V": {"r33": -6.64, "r13": -4.94, "r22": 1.49, "r51": -1.09, "r11": -0.71, "r41": 0.87}, "refractive_indices_for_light_polarised": {"across c": 1.98, "along c": 1.983}}, "structure": {"cell": {"a": 6.688, "c": 6.681}, "sites": [["Bi", "3a", 0.0505, 0.4328, 0], ["H", "3a", 0.5681, 0.2388, 1.0093], ["B", "3a", 0.1105, 0.103, 0.402], ["B", "3a", 0.3899, 0, 0.2156], ["O", "3a", 0.0125, 0.0677, 0.9293], ["O", "3a", 0.1335, 0.3353, 0.4081], ["O", "3a", 0.144, 0.5765, 0.6929], ["O", "3a", 0.3405, 0.1487, 0.3438], ["O", "3a", 0.5455, 0.3968, 0.7694]], "relaxed_in": "r²SCAN", "starting_structure": "a calculated one from the Materials Cloud three-dimensional crystals database, as copied in the data set Massive Atomic Diversity"}, "ground_state": {"method": "r²SCAN", "program": "dft", "energy_above_hull_meV_per_atom": 5, "magnetic_order": "none"}, "notes_on_the_results": {"notes": ["The electrons' response keeps r²SCAN's own gap, which is about 4.3 eV on its k-mesh, though a mesh can miss the band edges. The cell is clamped, as above its acoustic resonances, so the part that a piezoelectric strain adds is left out.", "The product n³r is largest for about the same light and field as r.", "The ratio of n³r to the clamped permittivity along the field is largest for about the same light and field as r.", "The remaining notes are on the crystal's structure and ground state.", "Without spin–orbit coupling, a wide gap in r²SCAN of an oxide of Bi is typically within about 10% of the measured edge of absorption."]}, "run_times": {"this_property": ["r²SCAN DFPT Raman tensors and χ⁽²⁾ with their ground state (27 atoms, 3×3×3 k-mesh, 4×4×4 k-mesh for the density and further k-points of its own for the field's response): 96 s on 16 vCPUs (AMD EPYC).", "r²SCAN DFPT Γ-point phonons, permittivity and Born charges with their ground state (27 atoms, 4×4×4 k-mesh, further k-points of its own for the field's response): 65 s on 16 vCPUs (AMD EPYC).", "Together these used 43 vCPU-minutes."]}}